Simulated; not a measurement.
{"formula": "SrVF5", "space_group": "C2/c", "property": "refractive index and optical absorption", "method": {"name": "r²SCAN+U by independent particles, moved to HSE06's gap, without excitons, local fields, phonons or spin–orbit coupling", "program": "dft", "known_error": "We have no test on magnets, and in our tests on 54 other crystals with direct gaps over 1.2 eV, it missed the refractive index measured below the gap by 3% on average."}, "notes": ["In a magnet one shift for all transitions is crude, and those within an ion's own shell, which colour many such crystals, are missing.", "The onsets share the error of HSE06's gap. In our tests on 44 magnetic insulators of 3d metals, HSE06 missed the measured gap, mostly an edge of absorption, by 0.7 eV on average, and was usually too wide.", "Coordinates of k are in the reciprocal axes of the conventional cell.", "The remaining notes are on the crystal's structure and ground state.", "In our tests on five chlorides and bromides, the gap in r²SCAN with a U was up to 1.5 eV too narrow. We have tested no fluoride, whose gap may be several eV too narrow.", "r²SCAN+U can choose the wrong magnetic order, or give one to a crystal that really has none."], "caution": "Some of these results are doubtful; see the notes after them.", "values": {"refractive_index_at_long_wavelengths": 1.45, "electronic_permittivity": 2.1, "refractive_index_at_589_nm": 1.46, "refractive_index_at_589_nm_by_polarisation": {"along c": 1.43, "along b": 1.46, "perpendicular to the bc plane": 1.49}, "birefringence_at_long_wavelengths": 0.056, "birefringence_at_589_nm": 0.06, "abbe_number": 72, "onset_of_direct_absorption_at_1_per_μm_eV": 6.3, "onset_above_band_gap_eV": 2.62, "onset_of_direct_absorption_at_10_per_μm_eV": 7.37, "direct_absorption_at_589_nm_per_μm": 0, "efficiency_of_an_ideal_solar_cell_0.5_μm_thick_by_direct_absorption_percent": 0.1}, "structure": {"cell": {"a": 9.391, "b": 6.699, "c": 7.906, "beta": 115.07}, "sites": [["Sr", "4e", 0, 0.4508, 0.25], ["V", "4a", 0, 0, 0], ["F", "4e", 0, 0.0709, 0.25], ["F", "8f", 0.0108, 0.2859, 0.9711], ["F", "8f", 0.2212, 0.0173, 0.6133]], "relaxed_in": "r²SCAN+U (U = 1 eV on V)", "starting_structure": "a calculated one from the Alexandria database"}, "ground_state": {"method": "r²SCAN+U", "program": "dft", "energy_above_hull_meV_per_atom": 21, "magnetic_order": "antiferromagnetic"}, "notes_on_the_results": {"notes": ["Every transition is moved up by 1.79 eV, which makes the least direct gap 3.67 eV, as in HSE06. That is also its band gap.", "The transition across r²SCAN+U's least direct gap, at the zone-boundary point k = (0.5, 0.5, 0), is forbidden or nearly so: its Kane energy 2|p|²/m is under 0.01 eV. No transition at that point up to 3.0 eV higher has a mean Kane energy of 1 eV.", "Direct absorption that is under 1 per μm, but can still matter in a thick piece, begins at the least direct gap of 3.67 eV.", "Some polarisation reaches 1 per μm at 6.28 eV, but from 6.62 to 6.89 eV none does, and only at 7.15 eV do they all. The first polarisation lies along c and the last perpendicular to the bc plane, 88° apart. In between, the strongest absorption falls back to 0.10 per μm, at 6.85 eV.", "Up to 11 eV, the mean ε₂, smoothed by 0.1 eV, has peaks of 0.16 at 6.4 eV, 1.1 at 7.5 eV, 0.96 at 8.8 eV and 1.8 at 10.0 eV.", "A weaker band lies below the main absorption, and the onset at 1 per μm may be either's.", "The remaining notes are on the crystal's structure and ground state.", "The crystal lies 21 meV per atom above another structure of this formula, a measured one (COD 1534687) in space group P2_1/c."]}, "run_times": {"this_property": ["HSE06 single point with band energies (14 atoms, 36 k-points, bands at 4 k-points, spin-polarised): 51 s on 16 vCPUs (AMD EPYC).", "r²SCAN+U single point with independent-particle optics (14 atoms, 196 k-points, 125 bands, k·p interpolation between the k-points, spin-polarised): 71 s on 16 vCPUs (AMD EPYC).", "r²SCAN+U single point with independent-particle optics (14 atoms, 196 k-points, 1 k-point for the optics, 42 empty bands, spin-polarised): 57 s on 16 vCPUs (AMD EPYC).", "Together these used 48 vCPU-minutes."]}}